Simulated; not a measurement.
{"formula": "BeP2", "space_group": "C2/c", "property": "Seebeck coefficient against doping and temperature", "of": {"carriers": "holes"}, "method": {"name": "Boltzmann equation at a constant relaxation time, on HSE06's bands with spin–orbit coupling, as our own script fitted them to its levels and r²SCAN's", "program": "The DFT code and BoltzTraP2 26.3.1", "known_error": "In our only tests with gaps over 1 eV in r²SCAN, on three oxides and TiCoSb, whose gaps reach 2.2 eV, it fell short of all 14 measured coefficients, typically by a third."}, "notes": ["BoltzTraP2 interpolated the bands from 466 k-points that symmetry leaves distinct, and misses further points near the edges by about 3 meV.", "Each mass is that of one parabolic band with as many holes and the same conductivity or Seebeck coefficient.", "The values without an axis are for grains of all orientations side by side. In so low a symmetry the axes are the conductivity's principal ones, which are found anew at each doping and temperature.", "While one sign of carrier conducts, the coefficient depends on how the relaxation time changes with energy, and not on its length. The second set of values has scattering in proportion to the density of states, which in doped crystals missed measurements by more, nearly always falling short, and sometimes had the wrong sign.", "Doping only moves the Fermi level in the static crystal's bands, which is crude at 10²¹ per cm³. Phonon drag and polarons are left out, and whether the crystal can be so doped or so heated isn't calculated."], "structure": {"cell": {"a": 10.04, "b": 10.04, "c": 7.923, "beta": 108.42}, "sites": [["Be", "8f", 0.0835, 0.1865, 0.0766], ["Be", "8f", 0.1703, 0.4394, 0.4268], ["P", "4e", 0, 0.0669, 0.25], ["P", "4e", 0, 0.5578, 0.25], ["P", "8f", 0.0807, 0.312, 0.5796], ["P", "8f", 0.166, 0.064, 0.9159], ["P", "8f", 0.2463, 0.3122, 0.2531]], "relaxed_in": "r²SCAN", "starting_structure": "a calculated one from the Materials Project"}, "values": {"net_doping_per_cm3": [1e+18, 1e+19, 1e+20, 1e+21], "seebeck_coefficient_microvolt_per_K": {"300 K": [481, 289, 124, 44], "600 K": [593, 396, 212, 83], "900 K": [660, 462, 271, 114]}, "seebeck_coefficient_with_scattering_by_density_of_states_microvolt_per_K": {"300 K": [381, 202, 70, 21], "600 K": [505, 310, 137, 42], "900 K": [574, 377, 192, 63]}, "seebeck_coefficient_by_axis_microvolt_per_K": {"best conducting": {"300 K": [486, 293, 126, 43], "600 K": [595, 398, 213, 82], "900 K": [661, 463, 272, 114]}, "second": {"300 K": [485, 292, 125, 44], "600 K": [595, 398, 214, 82], "900 K": [661, 464, 272, 114]}, "third": {"300 K": [472, 280, 119, 46], "600 K": [587, 390, 208, 85], "900 K": [656, 459, 269, 114]}}, "conductivity_over_relaxation_time_1e18_per_ohm_m_s": {"300 K": [0.066, 0.66, 6.2, 48], "600 K": [0.059, 0.59, 5.7, 47], "900 K": [0.054, 0.54, 5.2, 46]}, "conductivity_over_relaxation_time_by_axis_1e18_per_ohm_m_s": {"best conducting": {"300 K": [0.069, 0.68, 6.6, 53], "600 K": [0.063, 0.63, 6.1, 51], "900 K": [0.058, 0.58, 5.7, 49]}, "second": {"300 K": [0.069, 0.68, 6.5, 52], "600 K": [0.063, 0.62, 6.0, 51], "900 K": [0.058, 0.58, 5.6, 49]}, "third": {"300 K": [0.062, 0.6, 5.4, 40], "600 K": [0.052, 0.51, 4.8, 40], "900 K": [0.046, 0.46, 4.5, 39]}}, "undoped_seebeck_coefficient_microvolt_per_K": {"900 K": 34}, "undoped_seebeck_coefficient_with_scattering_by_density_of_states_microvolt_per_K": {"900 K": 233}, "undoped_seebeck_coefficient_by_axis_microvolt_per_K": {"best conducting": {"900 K": 30}, "second": {"900 K": 86}, "third": {"900 K": -20}}, "undoped_conductivity_over_relaxation_time_1e18_per_ohm_m_s": {"900 K": 0.00094}, "undoped_conductivity_over_relaxation_time_by_axis_1e18_per_ohm_m_s": {"best conducting": {"900 K": 0.00097}, "second": {"900 K": 0.00096}, "third": {"900 K": 0.00088}}, "undoped_carriers_of_each_sign_per_cm3": {"900 K": 9100000000000000.0}, "fermi_level_below_the_valence_band_top_eV": {"300 K": [-0.07, 0.0, 0.09, 0.3], "600 K": [-0.21, -0.09, 0.05, 0.29], "900 K": [-0.38, -0.2, -0.01, 0.27]}, "conductivity_mass_in_electron_masses": {"300 K": [0.42, 0.43, 0.46, 0.58], "600 K": [0.48, 0.48, 0.5, 0.59], "900 K": [0.52, 0.52, 0.54, 0.62]}, "seebeck_mass_in_electron_masses": {"300 K": [0.91, 0.93, 1.0, 1.5], "600 K": [1.1, 1.1, 1.1, 1.4], "900 K": [1.2, 1.2, 1.2, 1.4]}, "highest_power_factor_over_relaxation_time_1e10_W_per_m_K2_s": {"300 K": 10, "600 K": 34, "900 K": 60}, "doping_at_that_power_factor_per_cm3": {"300 K": 6e+20, "600 K": 6e+20, "900 K": 7e+20}, "seebeck_coefficient_at_that_power_factor_microvolt_per_K": {"300 K": 59, "600 K": 104, "900 K": 132}, "with_a_coefficient_of_at_least_100_microvolt_per_K": {"highest_power_factor_over_relaxation_time_1e10_W_per_m_K2_s": {"300 K": 9.4}, "doping_at_that_power_factor_per_cm3": {"300 K": 1e+20}, "seebeck_coefficient_at_that_power_factor_microvolt_per_K": {"300 K": 115}}, "gap_of_these_bands_eV": 1.53}, "ground_state": {"method": "r²SCAN", "program": "dft", "energy_above_hull_meV_per_atom": 0, "magnetic_order": "none"}, "notes_on_the_results": {"notes": ["The bands are r²SCAN's, corrected by a fit to HSE06's own levels at 40 k-points. Near the edges the fit misses a point that is left out of it by about 3 meV, on average.", "The bands have a gap of 1.53 eV, against a gap of 1.04 eV in r²SCAN with spin–orbit coupling.", "Within 0.3 eV of their top, the valence bands have maxima at Γ (one valley), at Γ (one valley, 0.03 eV lower) and at Γ (one valley, 0.28 eV lower).", "The undoped values hang on the gap, and the coefficient above all on the assumption that electrons and holes have the same relaxation time. At 900 K they hold only for a perfect crystal, since a real one's defects can outnumber so few carriers. At 300 and 600 K the gap is too wide for the sums to give them.", "The highest power factor is sought among the dopings of 10¹⁷ to 10²¹ per cm³ that give the coefficient the carriers' own sign, and leave the Fermi level within 0.5 eV of the gap. At 300 K its coefficient is under 100 μV/K in size, so the carriers' own conduction of heat would leave a poor thermoelectric.", "The remaining notes are on the crystal's structure and ground state.", "At its size, the gap in r²SCAN is typically 20 to 40% too narrow, by our tests, and can be under half the real one."]}, "run_times": {"this_property": ["r²SCAN+SOC single point with band energies, 8 runs (24 atoms, 32 k-points): from 19 s (bands at 6 k-points) to 4.7 min (bands at 96 k-points) on 16 vCPUs (AMD EPYC), summing to 14 min.", "Gaussian-process model of a hybrid's correction to the bands, 3 runs: 2 s each on 4 vCPUs (Intel Xeon), summing to 6 s.", "HSE06+SOC single point with band energies, 2 runs (24 atoms, 12 k-points, light settings): 24 min (bands at 15 k-points) and 29 min (bands at 19 k-points) on 16 vCPUs (AMD EPYC).", "BoltzTraP2, band interpolation and Boltzmann transport (24 atoms, 12 bands, 466 irreducible k-points): 13 s on 4 vCPUs (Intel Xeon).", "BoltzTraP2, band interpolation and search for valleys (24 atoms, 12 bands, 466 irreducible k-points): 11 s on 4 vCPUs (Intel Xeon).", "Together these used 18 vCPU-hours."]}}